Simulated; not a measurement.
{"formula": "Mn2FePd8", "space_group": "C2/m", "property": "magnetic ground state among collinear orders", "method": {"name": "r²SCAN", "program": "dft", "known_error": "On metals of V to Ni other than oxides and halides in our tests, it told rightly whether a magnet has a net moment or is an antiferromagnet in 82 of 96, made strong magnets' net moments 14% too large on average, and gave moments to 13 of 22 that have no magnetic order. Its competing phases and elements may have used any of our builds. Put on one zero, their energies agreed within 0.13 meV per atom in nine of ten, but about one magnetic run in fifty ended in another state."}, "notes": ["The moments are spins alone, and a site's is that within a sphere whose radius is about 0.4 of its atom's shortest bond.", "A label such as Pd1 counts that element's sites, in the structure's order.", "r²SCAN puts the magnetic metals Cr, Fe and Co too low in energy beside many of their compounds, so one that has been made can seem unstable, most of all where that element is among its competing phases.", "Plain r²SCAN's moments in the antiferromagnetic metals that we tested were about right where the measured ones are large, but 1 to 2 μB too high where those are about 2 μB or less. Plain r²SCAN also gives moments, small or large, to many metals that have no magnetic order."], "caution": "Some of these results are doubtful; see the notes after them.", "values": {"magnetic_order": "antiferromagnetic", "kind_of_order_is_decided_in_this_method": true, "net_moment_μB_per_formula_unit": 0.0, "site_moments_μB": {"Mn": [4.13, -4.13], "Fe": [3.59, -3.59], "Pd1": [0.05, -0.05], "Pd2": [0.07, -0.07], "Pd3": [0.1, -0.1], "Pd4": [0.11, -0.11]}, "list_of_orders": [{"order": "the ground state's order (spins opposed in all of the Mn–Mn pairs at 2.94 Å, none of the Fe–Mn pairs at 3.85 Å and all of the Mn–Mn pairs at 4.60 Å)", "energy_meV_per_magnetic_atom": -50}, {"order": "spins opposed in all of the Mn–Mn pairs at 2.94 Å, none of the Fe–Mn pairs at 3.85 Å and none of the Mn–Mn pairs at 4.60 Å", "energy_meV_per_magnetic_atom": -43}, {"order": "spins opposed in all of the Mn–Mn pairs at 2.94 Å, half of the Fe–Mn pairs at 3.85 Å and all of the Mn–Mn pairs at 4.60 Å", "energy_meV_per_magnetic_atom": -37}, {"order": "parallel spins", "energy_meV_per_magnetic_atom": 0}, {"order": "Fe opposed to Mn (spins opposed in none of the Mn–Mn pairs at 2.94 Å, all of the Fe–Mn pairs at 3.85 Å and none of the Mn–Mn pairs at 4.60 Å)", "energy_meV_per_magnetic_atom": 17.6}]}, "structure": {"cell": {"a": 13.873, "b": 3.969, "c": 6.102, "beta": 105.64}, "sites": [["Mn", "4i", 0.2759, 0, 0.3547], ["Fe", "2a", 0, 0, 0], ["Pd", "4i", 0.0951, 0, 0.4516], ["Pd", "4i", 0.1784, 0, 0.914], ["Pd", "4i", 0.3596, 0, 0.812], ["Pd", "4i", 0.4573, 0, 0.2684]], "relaxed_in": "r²SCAN", "starting_structure": "a calculated one from the Alexandria database"}, "ground_state": {"method": "r²SCAN", "program": "dft", "energy_above_hull_meV_per_atom": 24}, "notes_on_the_results": {"notes": ["By their coarse meshes of k-points, the list's energies can be several meV off.", "Spins are opposed in all of the Mn–Mn pairs at 2.88 Å and in none of the Fe–Mn pairs at 3.86 Å. The spins form alternating (010) layers, 2.0 Å apart.", "This is the lowest state found from 13 collinear starts. The list's distances and energies, per Mn or Fe atom, are from rougher runs with fewer k-points, on the structure relaxed from parallel spins. With the two compared states relaxed and with the full k-points, this state lies 55 meV per Mn or Fe atom below parallel spins. The list leaves out further states, from −18.9 up."]}}